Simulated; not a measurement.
{"formula": "CsKMgF4", "space_group": "I4mm", "property": "Bader charges", "method": {"name": "r²SCAN, with Bader's analysis of the density", "program": "our DFT code", "known_error": "In our tests on over 100 crystals, our DFT code's and VASP's mean charges of an element differed by 0.01 e in the median, and by about 0.3 e at most, in perchlorates, where our DFT code's match a calculation with all the electrons."}, "notes": ["A Bader charge is not an oxidation state: in a salt it's usually smaller, and in an alloy it also counts how the atoms share the space.", "Our own script averages the atoms' charges, and gives any maximum of the density on a bond between two like atoms of a non-metal or metalloid to those atoms.", "The remaining notes are on the crystal's structure and ground state.", "The gap of a halide in r²SCAN is typically 25 to 35% too narrow, by our tests."], "values": {"mean_charges_e": {"Cs": 0.9, "K": 0.89, "Mg": 1.79, "F": -0.9}, "mean_basin_volumes_Å3": {"Cs": 32.7, "K": 20.3, "Mg": 4.5, "F": 15.3}}, "structure": {"cell": {"a": 4.067, "c": 14.489}, "sites": [["Cs", "2a", 0, 0, 0], ["K", "2a", 0, 0, 0.2872], ["Mg", "2a", 0, 0, 0.6603], ["F", "2a", 0, 0, 0.5239], ["F", "2a", 0, 0, 0.7972], ["F", "4b", 0, 0.5, 0.1632]], "relaxed_in": "r²SCAN", "starting_structure": "a calculated one from the Alexandria database"}, "ground_state": {"method": "r²SCAN", "program": "our DFT code", "energy_above_hull_meV_per_atom": 24, "magnetic_order": "none"}, "run_times": {"this_property": ["Our DFT code, r²SCAN single point with Bader charges (7 atoms, 400 k-points): 11 s on 4 vCPUs (Intel Xeon)."]}}